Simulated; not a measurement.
{"formula": "CaPdGe", "space_group": "Pnma", "property": "optical response and colour of a metal", "method": {"name": "r²SCAN", "program": "dft", "known_error": "In our tests on 21 metals, its reflectance near 633 nm missed the measured one by 4 percentage points in the median, but by 19 to 28 in copper, TiN and AuAl₂, and in an earlier test by 38 in VN."}, "notes": ["The spectrum is that of independent particles, without local fields or spin–orbit coupling. The free electrons' damping isn't calculated, but taken as 0.1 eV. The transitions between bands are smeared by 0.1 eV, and their lifetimes, which would smooth peaks and dips, are left out.", "A reflectance is a flat surface's at normal incidence, and the colour is that of its mirror reflection in daylight. They and ε are means over polarisations. The film is free-standing and has that mean ε, and the sunlight is AM1.5G. The sphere is far smaller than the wavelength, and a value for a range is a mean over photon energy. The dip is the lowest clear local minimum from 390 to 750 nm, and its place is only rough.", "The lowest plasmon is taken as the first energy at which ε₁ rises through zero with an ε₂ under 2, or under 5 if that zero is sharp. The strongest peak of energy loss can lie far higher."], "structure": {"cell": {"a": 7.17, "b": 4.45, "c": 7.458}, "sites": [["Ca", "4c", 0.0077, 0.25, 0.1979], ["Pd", "4c", 0.3097, 0.25, 0.9116], ["Ge", "4c", 0.1866, 0.25, 0.5856]], "relaxed_in": "r²SCAN", "starting_structure": "a calculated one from the Open Quantum Materials Database"}, "values": {"unscreened_plasma_energy_of_free_electrons_eV": 3.99, "least_unscreened_plasma_energy_over_polarisations_eV": 3.35, "polarisation_of_plasmon_and_onset": "along b", "lowest_plasmon_eV": 2.26, "interband_onset_eV": null, "width_of_clear_window_above_plasmon_eV": 0.0, "reflectance_percent": {"450 nm": 39, "550 nm": 35, "633 nm": 62, "650 nm": 63}, "permittivity_at_633_nm": {"ε1": -3.9, "ε2": 7.4}, "dip_in_reflectance": {"wavelength_nm": 520, "reflectance_percent": 31}, "interband_ε2": {"0.5 eV": 73, "0.75 eV": 40, "1 eV": 28, "1.25 eV": 21, "1.5 eV": 13, "2 eV": 6.9, "3 eV": 11, "5 eV": 7.0}, "plasmonic_quality_−ε1/ε2_at_633_nm": 0.52, "colour_CIELAB": {"L*": 71, "a*": 21, "b*": 4, "C*": 21}, "sunlight_absorbed_by_an_opaque_piece_percent": 41, "daylight_through_a_10_nm_film_percent": 50, "width_of_hyperbolic_range_eV": 0.0, "absorption_of_a_small_sphere_in_water_um2_per_um3": {"400 to 700 nm": 26, "700 to 1350 nm": 6.2}, "mean_interband_ε2_from_800_to_2500_nm": 31}, "ground_state": {"method": "r²SCAN", "program": "dft", "energy_above_hull_meV_per_atom": 27, "magnetic_order": "none"}, "notes_on_the_results": {"notes": ["The free electrons' plasma energy is 3.99 eV (3.3 along a, 4.4 along b and 4.1 along c). The plasmon is given for light polarised along b, where the crystal conducts best. With the transitions between bands, the lowest plasmon lies at 2.26 eV, where that polarisation's ε₁ rises through zero and ε₂, with the free electrons' part, is 3.4. With such a loss a zero counts only if its width is under a fifth of its energy, and this one's width is 0.29 eV, which depends on the assumed damping. By axis, the lowest plasmons are: none under 8 eV (a zero at 1.47 eV is too damped) along a, 2.26 eV along b and none under 8 eV (a zero at 2.33 eV is too damped) along c.", "Up to 8 eV, the mean ε₂ of the transitions between bands has local peaks of 11 at 2.9 eV and 7.1 at 4.6 eV. For light polarised along b, the ε₂ of the transitions between bands is already over 1 at 0.3 eV, the lowest energy that is looked at, so no onset is given. It is over 1 at the plasmon, so no clear window, in which it would stay under 1, opens there.", "At 633 nm, by axis, ε is 3.3 + 13i along a, −7.0 + 4.5i along b and −7.8 + 4.9i along c. Depending on the polarisation, it reflects 43% along a, 71% along b and 72% along c, a contrast of 29 points.", "Between 0.5 and 5 eV, a small sphere of it in water absorbs with its most prominent peak at 2.13 eV, where its cross-section for each volume is 49 μm² per μm³ and ε is −3.1 + 3.3i for the polarisation that absorbs most. By 5 eV that cross-section has risen further, to 63. The sphere's plasmon needs ε₁ near −3.5 and a small ε₂.", "From 1.48 eV to 2.32 eV, ε₁ is negative for one polarisation and positive for another, and that is the widest of several such stretches. But to count as hyperbolic it has to be larger in size than ε₂ in both, and no such range is 0.05 eV wide. Within that stretch it comes nearest at 2.20 eV, where ε is 4.0 + 13i along a, −1.5 + 3.2i along b and −2.1 + 3.8i along c.", "The remaining notes are on the crystal's structure and ground state.", "The crystal lies 27 meV per atom above another structure of this formula, one from OQMD in space group Imm2."]}, "run_times": {"this_property": ["r²SCAN single point with independent-particle optics (12 atoms, 240 k-points, 120-point k-mesh for the optics, 195 bands, k·p interpolation between the k-points): 3.3 min on 4 vCPUs (Intel Xeon)."]}}